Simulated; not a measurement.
{"formula": "LaTiO3Br", "space_group": "C2/m", "property": "effective masses", "method": {"name": "r²SCAN without spin–orbit coupling or phonons, as the bare bands' conductivity masses, averaged over each edge's carriers at 300 K", "program": "The DFT code and BoltzTraP2 26.3.1"}, "notes": ["A carrier's mass is the harmonic mean over directions.", "The distance to the next band is the least at one k-point, among the states within 0.1 eV of the edge.", "Values are capped at 50 mₑ. A heavier mass is only rough, and the interpolation's noise can make it far too light.", "Coordinates of k are in the reciprocal axes of the conventional cell.", "The remaining notes are on the crystal's structure and ground state.", "In a wide-gap oxide of Ti, V, Nb, Ta, Mo or W, the gap in r²SCAN is typically 0 to 15% below the measured edge of absorption, by our tests."], "caution": "Some of these results are doubtful; see the notes after them.", "structure": {"cell": {"a": 9.858, "b": 4.027, "c": 11.024, "beta": 105.62}, "sites": [["La", "4i", 0.223, 0, 0.2239], ["Ti", "4i", 0.3762, 0, 0.5568], ["O", "4i", 0.1699, 0, 0.4464], ["O", "4i", 0.3455, 0, 0.7167], ["O", "4i", 0.4277, 0, 0.3899], ["Br", "4i", 0.1093, 0, 0.9002]], "relaxed_in": "r²SCAN", "starting_structure": "a calculated one, made by putting other elements into a structure from the Materials Project or the Crystallography Open Database and relaxing it with the learned potential PET-OMat"}, "values": {"electron_mass_mₑ": 9.7, "electron_masses_by_direction_mₑ": {"along b": 3.8, "at 2° from a": 24, "at 2° from the normal to the ab plane": "over 50"}, "electron_density_of_states_mass_mₑ": 12, "effective_density_of_conduction_states_at_300_K_per_cm3": 1.1e+21, "conduction_bottom_at": "zone-boundary point k = (1, 0, −0.5)", "distance_to_the_next_conduction_band_eV": 0.19, "hole_mass_mₑ": 2.3, "hole_masses_by_direction_mₑ": {"along b": 1.4, "at 7° from the normal to the ab plane": 3.0, "at 7° from a": 4.0}, "hole_density_of_states_mass_mₑ": 5.6, "effective_density_of_valence_states_at_300_K_per_cm3": 3.4e+20, "valence_top_at": "near k = (0.64, 0, −0.24)", "distance_to_the_next_valence_band_eV": 0.0}, "ground_state": {"method": "r²SCAN", "program": "dft", "energy_above_hull_meV_per_atom": 23, "magnetic_order": "none"}, "notes_on_the_results": {"notes": ["The conduction band comes within 0.02 eV of its bottom at a point near k = (0.64, 0, −0.24) too.", "Electrons, whose edge lies at the zone-boundary point k = (1, 0, −0.5): 3.78 mₑ along b, 23.8 at 2° from a and 560 at 2° from the normal to the ab plane, with a harmonic mean of 9.73. Their band comes within 0.02 eV of that edge at a point near k = (0.64, 0, −0.24), where the gap counts as direct. Their density-of-states mass, with all bands and valleys, is 12.1 mₑ. At the edge's own wavevector, the next band lies 0.25 eV higher. Among the states within 0.1 eV of the edge, that vertical distance falls to about 0.19 eV."], "on_the_method": {"known_error": "We have no test on bands as narrow as its electrons', whose masses depend strongly on the functional, and whose real carriers often hop as small polarons, while in our tests the holes' masses of nine semiconductors were 13% off HSE06's."}}, "run_times": {"this_property": ["r²SCAN single point with band energies, 5 runs (12 atoms, 48 k-points): from 4 s (bands at 82 k-points) to 22 s (bands at 320 k-points) on 16 vCPUs, summing to 60 s.", "r²SCAN single point with band energies (12 atoms, 48 k-points, bands at 2 k-points): 7 s on 4 vCPUs (Intel Xeon).", "BoltzTraP2, band interpolation and Boltzmann transport (12 atoms, 7 bands, 590 irreducible k-points): 12 s on 4 vCPUs (AMD EPYC).", "Together these used 17 vCPU-minutes."]}}